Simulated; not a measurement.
{"series": "dissociative adsorption, as the crystal changes (reaction: Si₂H₆(g) → SiH₃* + SiH₃*; face: (001)-2×1; cover of the other sites: none; site: whichever two nearby dimer atoms give the lowest path; strain: strained by +1.5% in its plane)", "what_changes": "the crystal", "about": "These values are gathered from the members' own records, and the series may have further members that aren't given here. A pair of members is compared in the methods that have both. The methods disagree on it if two put it in opposite orders, each by more than any stated margin, and it's otherwise too close to tell if one is within that margin. Signs are counted likewise. A percentage is null where the mean size is within the margin. Agreement between methods doesn't show that they're right.", "quantities": [{"quantity": "the adsorption energy, in eV", "methods_and_checks": ["Plane-wave PAW DFT on slabs in the DFT code, with no zero-point terms. A learned potential proposed the structures, r²SCAN+rVV10 converged them, and any other method is a single point on those. This sort of step missed our check against measurements. Against 3 measured activation energies of hydrides' and HCl's sticking on Si(001) and Ge(001), with zero-point terms added and the lowest of our mechanisms for each, r²SCAN+rVV10 was off by 0.33 eV on average (98% of their mean size), and too low in each. On the same structures the error was 0.26 eV (77%) in HSE06-D3(BJ), 0.21 eV (62%) in rev-vdW-DF2, 0.19 eV (57%) in RPBE. An apparent activation energy of sticking is only a rough measure of the saddle's energy from the gas. RPBE has no dispersion term, so can put a state that dispersion binds, as it does a large adsorbed molecule, far too high. The methods' agreement is therefore also counted without it."], "members": [{"member": "Ge, at whichever two nearby dimer atoms give the lowest path (bare Ge and bare Ge)", "note": "Its own record lists a doubt.", "r²SCAN+rVV10": -0.55, "HSE06-D3(BJ)": -0.75, "rev-vdW-DF2": -0.44, "RPBE": 0.37}, {"member": "Si, at whichever two nearby dimer atoms give the lowest path (bare Si and bare Si)", "note": "Its own record lists a doubt.", "r²SCAN+rVV10": -0.63, "HSE06-D3(BJ)": -0.82, "rev-vdW-DF2": -0.61, "RPBE": 0.12}], "agreement": {"margin": 0.03, "all methods but RPBE": {"on_each_member's_sign": {"agree": 2, "disagree": 0}, "on_each_pair's_order": {"agree": 1, "disagree": 0}}, "all methods": {"on_each_member's_sign": {"agree": 0, "disagree": 2}, "on_each_pair's_order": {"agree": 1, "disagree": 0}}, "HSE06-D3(BJ) against r²SCAN+rVV10": {"on_each_member's_sign": {"agree": 2, "disagree": 0}, "on_each_pair's_order": {"agree": 1, "disagree": 0}, "mean_difference": -0.195, "mean_absolute_difference_as_percent_of_the_mean_size": 33.1, "mean_absolute_difference_in_changes_between_members_as_percent_of_their_mean_size": 12.5}, "rev-vdW-DF2 against r²SCAN+rVV10": {"on_each_member's_sign": {"agree": 2, "disagree": 0}, "on_each_pair's_order": {"agree": 1, "disagree": 0}, "mean_difference": 0.065, "mean_absolute_difference_as_percent_of_the_mean_size": 11.0, "mean_absolute_difference_in_changes_between_members_as_percent_of_their_mean_size": 112.5}, "RPBE against r²SCAN+rVV10": {"on_each_member's_sign": {"agree": 0, "disagree": 2}, "on_each_pair's_order": {"agree": 1, "disagree": 0}, "mean_difference": 0.835, "mean_absolute_difference_as_percent_of_the_mean_size": 141.5, "mean_absolute_difference_in_changes_between_members_as_percent_of_their_mean_size": 212.5}}}, {"quantity": "the reaction energy, in eV", "methods_and_checks": ["Plane-wave PAW DFT on slabs in the DFT code, with no zero-point terms. A learned potential proposed the structures, r²SCAN+rVV10 converged them, and any other method is a single point on those. This sort of step missed our check against measurements. Against 3 measured activation energies of hydrides' and HCl's sticking on Si(001) and Ge(001), with zero-point terms added and the lowest of our mechanisms for each, r²SCAN+rVV10 was off by 0.33 eV on average (98% of their mean size), and too low in each. On the same structures the error was 0.26 eV (77%) in HSE06-D3(BJ), 0.21 eV (62%) in rev-vdW-DF2, 0.19 eV (57%) in RPBE. An apparent activation energy of sticking is only a rough measure of the saddle's energy from the gas. RPBE has no dispersion term, so can put a state that dispersion binds, as it does a large adsorbed molecule, far too high. The methods' agreement is therefore also counted without it."], "members": [{"member": "Ge, at whichever two nearby dimer atoms give the lowest path (bare Ge and bare Ge)", "note": "Its own record lists a doubt.", "r²SCAN+rVV10": -1.98, "HSE06-D3(BJ)": -2.12, "rev-vdW-DF2": -1.61, "RPBE": -1.06}, {"member": "Si, at whichever two nearby dimer atoms give the lowest path (bare Si and bare Si)", "note": "Its own record lists a doubt.", "r²SCAN+rVV10": -2.61, "HSE06-D3(BJ)": -2.77, "rev-vdW-DF2": -2.41, "RPBE": -1.83}], "agreement": {"margin": 0.03, "all methods but RPBE": {"on_each_member's_sign": {"agree": 2, "disagree": 0}, "on_each_pair's_order": {"agree": 1, "disagree": 0}}, "all methods": {"on_each_member's_sign": {"agree": 2, "disagree": 0}, "on_each_pair's_order": {"agree": 1, "disagree": 0}}, "HSE06-D3(BJ) against r²SCAN+rVV10": {"on_each_member's_sign": {"agree": 2, "disagree": 0}, "on_each_pair's_order": {"agree": 1, "disagree": 0}, "mean_difference": -0.15, "mean_absolute_difference_as_percent_of_the_mean_size": 6.5, "mean_absolute_difference_in_changes_between_members_as_percent_of_their_mean_size": 3.2}, "rev-vdW-DF2 against r²SCAN+rVV10": {"on_each_member's_sign": {"agree": 2, "disagree": 0}, "on_each_pair's_order": {"agree": 1, "disagree": 0}, "mean_difference": 0.285, "mean_absolute_difference_as_percent_of_the_mean_size": 12.4, "mean_absolute_difference_in_changes_between_members_as_percent_of_their_mean_size": 27.0}, "RPBE against r²SCAN+rVV10": {"on_each_member's_sign": {"agree": 2, "disagree": 0}, "on_each_pair's_order": {"agree": 1, "disagree": 0}, "mean_difference": 0.85, "mean_absolute_difference_as_percent_of_the_mean_size": 37.0, "mean_absolute_difference_in_changes_between_members_as_percent_of_their_mean_size": 22.2}}}]}